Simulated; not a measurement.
{"formula": "Zr3Co2Ge3", "space_group": "Cmcm", "property": "electric field gradients and quadrupole couplings", "method": {"name": "r²SCAN", "program": "dft", "known_error": "In our tests on 74 crystals, none a known magnet or with a U, 83 quadrupole couplings lay typically 10% from the measured ones, but small ones can be far off, and in four salts with nearly degenerate d orbitals Fe's Mössbauer splittings were mostly 1.6 to 3 times too large."}, "notes": ["The gradients are for atoms at rest. Vzz is the tensor's principal value of largest size. A coupling is the size of eQVzz/h, for the isotope's tabulated quadrupole moment Q (Stone, IAEA, INDC(NDS)-0833, 2021). A site's number counts its element's sites in the structure's order.", "The gradients are those of the magnetic state, whose order, uneven filling of the orbitals or slight distortion can give a site a gradient or an asymmetry that the structure's symmetry forbids. Where it makes a site's atoms differ, the largest is given. An NQR line leaves out the hyperfine field of that order, which would split it.", "The remaining notes are on the crystal's structure and ground state.", "r²SCAN puts the magnetic metals Cr, Fe and Co too low in energy beside many of their compounds, so one that has been made can seem unstable, most of all where that element is among its competing phases.", "r²SCAN can give a metal moments that are too large, or that the real one lacks, and can choose the wrong order."], "caution": "Some of these results are doubtful; see the notes after them.", "values": {"sites": {"Zr1": {"Vzz_1e21_V_per_m2": -4.82, "asymmetry": 0.41, "isotope": "91Zr", "quadrupole_coupling_size_MHz": 20.5, "highest_NQR_line_MHz": 5.97}, "Zr2": {"Vzz_1e21_V_per_m2": 2.5, "asymmetry": 0.45, "isotope": "91Zr", "quadrupole_coupling_size_MHz": 10.6, "highest_NQR_line_MHz": 3.07}, "Co": {"Vzz_1e21_V_per_m2": 4.32, "asymmetry": 0.86, "Vzz_axis": "at 89° to its shortest bond (to Ge)", "isotope": "59Co", "quadrupole_coupling_size_MHz": 43.9, "highest_NQR_line_MHz": 8.66}, "Ge1": {"Vzz_1e21_V_per_m2": -2.68, "asymmetry": 0.34, "isotope": "73Ge", "quadrupole_coupling_size_MHz": 12.7, "highest_NQR_line_MHz": 2.09}, "Ge2": {"Vzz_1e21_V_per_m2": 8.49, "asymmetry": 0.26, "isotope": "73Ge", "quadrupole_coupling_size_MHz": 40.2, "highest_NQR_line_MHz": 6.67}}}, "structure": {"cell": {"a": 3.924, "b": 10.127, "c": 13.219}, "sites": [["Zr", "4c", 0, 0.135, 0.25], ["Zr", "8f", 0, 0.4208, 0.1137], ["Co", "8f", 0, 0.2762, 0.5839], ["Ge", "4c", 0, 0.8378, 0.25], ["Ge", "8f", 0, 0.1126, 0.0451]], "relaxed_in": "r²SCAN", "starting_structure": "a calculated one, made by putting other elements into a structure from the Materials Project or the Crystallography Open Database and relaxing it with the learned potential PET-OMat"}, "ground_state": {"method": "r²SCAN", "program": "dft", "energy_above_hull_meV_per_atom": 26, "magnetic_order": "antiferromagnetic", "kind_of_order_is_decided_in_this_method": false}, "notes_on_the_results": {"notes": ["By Löwdin's projections, Co's d orbitals hold 7.92 electrons, and dxy + dx²−y² − (dxz + dyz)/2 − dz² is +0.11, with z along the axis of Vzz. These counts move charge from anions to cations, so they compare only between sites with like neighbours, and to about 0.03 electron. A positive imbalance makes Vzz more positive, but uneven p orbitals, which aren't counted, often outweigh it.", "At Zr1, Zr2, Ge1 and Ge2, a coarser mesh of k-points may change the gradient by up to a quarter, or by 0.04 × 10²¹ V/m² where it is small.", "Where the asymmetry is near 1, Vzz's sign and axis say little.", "The remaining notes are on the crystal's structure and ground state.", "The magnetic order is undecided, since the lowest states are too close to rank with confidence."]}, "run_times": {"this_property": ["r²SCAN single point with electric field gradients, 2 runs (32 atoms, spin-polarised): 2.6 min (96 k-points) and 3.4 min (192 k-points) on 16 vCPUs (AMD EPYC).", "r²SCAN single point (32 atoms, 192 k-points, spin-polarised): 4.8 min on 16 vCPUs (AMD EPYC).", "Together these used 2.9 vCPU-hours."]}}